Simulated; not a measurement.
{"formula": "SrHfS3", "space_group": "C2/m", "property": "electric field gradients and quadrupole couplings", "method": {"name": "r²SCAN", "program": "dft", "known_error": "In our tests on 74 crystals, 83 quadrupole couplings of various elements lay typically 10% from the measured ones, and within 25% four times in five, though small ones can be far off."}, "notes": ["The gradients are for atoms at rest. Vzz is the tensor's principal value of largest size. A coupling is the size of eQVzz/h, for the isotope's tabulated quadrupole moment Q (Stone, IAEA, INDC(NDS)-0833, 2021). A site's number counts its element's sites in the structure's order.", "Spin–orbit coupling is left out, which can move the gradients at and beside Hf. In our tests it moved some heavy elements' by next to nothing, and Bi's in Bi₂Se₃ by over half.", "The remaining notes are on the crystal's structure and ground state.", "The gap in r²SCAN is typically 20 to 30% too narrow, by our tests."], "caution": "Some of these results are doubtful; see the notes after them.", "structure": {"cell": {"a": 15.053, "b": 3.783, "c": 8.58, "beta": 93.17}, "sites": [["Sr", "4i", 0.1065, 0, 0.4077], ["Hf", "4i", 0.3167, 0, 0.1611], ["S", "4i", 0.1498, 0, 0.0258], ["S", "4i", 0.2487, 0, 0.6739], ["S", "4i", 0.4537, 0, 0.3218]], "relaxed_in": "r²SCAN", "starting_structure": "a calculated one from the Alexandria database"}, "values": {"sites": {"Sr": {"Vzz_1e21_V_per_m2": -3.62, "asymmetry": 0.2, "isotope": "87Sr", "quadrupole_coupling_size_MHz": 26.7, "highest_NQR_line_MHz": 4.43}, "Hf": {"Vzz_1e21_V_per_m2": -6.31, "asymmetry": 0.84, "isotope": "177Hf", "quadrupole_coupling_size_MHz": 514, "highest_NQR_line_MHz": 102}, "S1": {"Vzz_1e21_V_per_m2": -0.63, "asymmetry": 0.37, "Vzz_axis": "at 48° to its shortest bond (to Hf)", "isotope": "33S", "quadrupole_coupling_size_MHz": 1.05, "highest_NQR_line_MHz": 0.537}, "S2": {"Vzz_1e21_V_per_m2": -4.05, "asymmetry": 0.62, "Vzz_axis": "at 84° to its shortest bond (to Hf)", "isotope": "33S", "quadrupole_coupling_size_MHz": 6.79, "highest_NQR_line_MHz": 3.61}, "S3": {"Vzz_1e21_V_per_m2": 1.79, "asymmetry": 0.18, "Vzz_axis": "at 71° to its shortest bond (to Hf)", "isotope": "33S", "quadrupole_coupling_size_MHz": 3.0, "highest_NQR_line_MHz": 1.51}}}, "ground_state": {"method": "r²SCAN", "program": "dft", "energy_above_hull_meV_per_atom": 60, "magnetic_order": "none"}, "notes_on_the_results": {"notes": ["By Löwdin's projections, S1's p orbital along the axis of Vzz holds 1.57 electrons, and the two across it 1.56 each on average; S2's p orbital along the axis of Vzz holds 1.65 electrons, and the two across it 1.56 each on average; S3's p orbital along the axis of Vzz holds 1.58 electrons, and the two across it 1.59 each on average. These counts move charge from anions to cations, so they compare only between sites with like neighbours, and to about 0.03 electron. In our tests an imbalance of under 0.2 electron followed the gradient poorly.", "Where the asymmetry is near 1, Vzz's sign and axis say little.", "The remaining notes are on the crystal's structure and ground state.", "The crystal lies 60 meV per atom above another structure of this formula, one from OQMD in space group Pnma."]}, "run_times": {"this_property": ["r²SCAN single point with electric field gradients (10 atoms, 200 k-points): 17 s on 4 vCPUs (AMD EPYC).", "r²SCAN single point (10 atoms, 200 k-points): 27 s on 4 vCPUs (AMD EPYC).", "Together these used 2.9 vCPU-minutes."]}}